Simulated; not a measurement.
{"formula": "Cs2MnV2O6Br2", "space_group": "Cmm2", "property": "infrared spectrum", "method": {"name": "r²SCAN+U (U = 1.7 eV on Mn and 1 eV on V), from the harmonic vibrations at Γ and the Born charges, with those charges from Berry phases, and with the electronic permittivity in HSE06", "program": "dft", "known_error": "In our tests of r²SCAN on 200 measured infrared and Raman lines of 41 crystals, half of the frequencies were within 1.6% and nine in ten within 7%, soft ones worst, but no intensity was compared with a measurement; none of those tests was on a magnet."}, "notes": ["In our tests HSE06's electronic permittivity was 5% below the measured one in MnO, and 7 to 25% below PBEsol+U's in four oxides.", "By symmetry, the optical modes are 5A2, seen in Raman spectra alone; and 11A1 + 8B1 + 12B2, seen in both Raman and infrared spectra.", "Only a few kinds of bond are examined in naming a mode's motion, so it may also stretch others.", "The magnetic order has less symmetry than the atoms, and the modes are averaged over its domains, so any splitting that it causes is left out.", "The lines are at their harmonic, transverse frequencies. Stability away from Γ wasn't calculated. Intensities are areas, averaged over directions and for a mole of the formula as it's written. A relative one has the largest as 100, and is null where symmetry forbids the line. Brackets give the direction of the field that is absorbed. Only the main shares of the kinetic energy are given.", "The remaining notes are on the crystal's structure and ground state.", "In our tests on oxides of divalent Mn or Ni, the gap in r²SCAN with a U was mostly too narrow, by up to 1.8 eV.", "r²SCAN+U can choose the wrong magnetic order, or give one to a crystal that really has none."], "caution": "Some of these results are doubtful; see the notes after them.", "values": {"infrared_active_lines": 31, "strongest_line_cm-1": 690, "its_intensity_km_per_mol": 3280, "total_intensity_km_per_mol": 8363, "highest_polar_longitudinal_frequency_cm-1": 1020, "lines": [{"frequency_cm-1": 25, "symmetry": "B1 (∥ a)", "relative_intensity": 0, "raman_active": true, "kinetic_energy": "O 46%, Br 25%, Cs 16%"}, {"frequency_cm-1": 43, "symmetry": "A2", "relative_intensity": null, "raman_active": true, "kinetic_energy": "Cs 99%"}, {"frequency_cm-1": 49, "symmetry": "B2 (∥ b)", "relative_intensity": 0, "raman_active": true, "kinetic_energy": "Cs 88%"}, {"frequency_cm-1": 50, "symmetry": "B1 (∥ a)", "relative_intensity": 6, "raman_active": true, "kinetic_energy": "Mn 32%, V 22%, O 21%"}, {"frequency_cm-1": 56, "symmetry": "B1 (∥ a)", "relative_intensity": 2, "raman_active": true, "kinetic_energy": "Mn 48%, O 16%"}, {"frequency_cm-1": 60, "symmetry": "A1 (∥ c)", "relative_intensity": 0, "raman_active": true, "kinetic_energy": "Cs 52%, Br 25%, Mn 17%"}, {"frequency_cm-1": 65, "symmetry": "A1 (∥ c)", "relative_intensity": 0, "raman_active": true, "kinetic_energy": "Cs 48%, Br 20%"}, {"frequency_cm-1": 66, "symmetry": "B2 (∥ b)", "relative_intensity": 0, "raman_active": true, "kinetic_energy": "Br 86%"}, {"frequency_cm-1": 69, "symmetry": "B2 (∥ b)", "relative_intensity": 0, "raman_active": true, "kinetic_energy": "Cs 58%"}, {"frequency_cm-1": 73, "symmetry": "A1 (∥ c)", "relative_intensity": 0, "raman_active": true, "kinetic_energy": "Cs 45%, V 17%, O 16%"}, {"frequency_cm-1": 77, "symmetry": "B1 (∥ a)", "relative_intensity": 0, "raman_active": true, "kinetic_energy": "Br 69%, O 16%"}, {"frequency_cm-1": 87, "symmetry": "B2 (∥ b)", "relative_intensity": 0, "raman_active": true, "kinetic_energy": "Br 67%"}, {"frequency_cm-1": 89, "symmetry": "A1 (∥ c)", "relative_intensity": 2, "raman_active": true, "kinetic_energy": "Br 54%, Mn 17%, Cs 15%"}, {"frequency_cm-1": 110, "symmetry": "B2 (∥ b)", "relative_intensity": 0, "raman_active": true, "kinetic_energy": "O 65%, V 25%"}, {"frequency_cm-1": 117, "symmetry": "A2", "relative_intensity": null, "raman_active": true, "kinetic_energy": "O 86%"}, {"frequency_cm-1": 117, "symmetry": "A1 (∥ c)", "relative_intensity": 3, "raman_active": true, "kinetic_energy": "O 44%, Mn 34%"}, {"frequency_cm-1": 126, "symmetry": "B1 (∥ a)", "relative_intensity": 0, "raman_active": true, "kinetic_energy": "Br 59%, O 36%"}, {"frequency_cm-1": 144, "symmetry": "A1 (∥ c)", "relative_intensity": 0, "raman_active": true, "kinetic_energy": "Br 51%, O 31%"}, {"frequency_cm-1": 206, "symmetry": "B2 (∥ b)", "relative_intensity": 0, "raman_active": true, "kinetic_energy": "O 44%, V 38%, Mn 17%"}, {"frequency_cm-1": 210, "symmetry": "A2", "relative_intensity": null, "raman_active": true, "kinetic_energy": "O 98%"}, {"frequency_cm-1": 219, "symmetry": "B1 (∥ a)", "relative_intensity": 0, "raman_active": true, "kinetic_energy": "O 96%"}, {"frequency_cm-1": 270, "symmetry": "B2 (∥ b)", "relative_intensity": 4, "raman_active": true, "kinetic_energy": "O 63%, Mn 33%"}, {"frequency_cm-1": 321, "symmetry": "A1 (∥ c)", "relative_intensity": 0, "raman_active": true, "kinetic_energy": "O 63%, V 36%"}, {"frequency_cm-1": 323, "symmetry": "B1 (∥ a)", "relative_intensity": 4, "raman_active": true, "kinetic_energy": "O 76%, V 24%"}, {"frequency_cm-1": 337, "symmetry": "A2", "relative_intensity": null, "raman_active": true, "kinetic_energy": "O 87%"}, {"frequency_cm-1": 355, "symmetry": "A1 (∥ c)", "relative_intensity": 0, "raman_active": true, "kinetic_energy": "O 88%"}, {"frequency_cm-1": 368, "symmetry": "B2 (∥ b)", "relative_intensity": 0, "raman_active": true, "kinetic_energy": "O 81%, V 19%"}, {"frequency_cm-1": 379, "symmetry": "B2 (∥ b)", "relative_intensity": 3, "raman_active": true, "kinetic_energy": "O 67%, Mn 20%"}, {"frequency_cm-1": 516, "symmetry": "A1 (∥ c)", "relative_intensity": 3, "raman_active": true, "kinetic_energy": "O 66%, V 34%"}, {"frequency_cm-1": 560, "symmetry": "A2", "relative_intensity": null, "raman_active": true, "kinetic_energy": "V 71%, O 29%"}, {"frequency_cm-1": 690, "symmetry": "B1 (∥ a)", "relative_intensity": 100, "raman_active": true, "kinetic_energy": "O 79%, V 21%", "motion": "stretches V–O"}, {"frequency_cm-1": 858, "symmetry": "B2 (∥ b)", "relative_intensity": 85, "raman_active": true, "kinetic_energy": "O 72%, V 28%", "motion": "stretches V–O"}, {"frequency_cm-1": 910, "symmetry": "B2 (∥ b)", "relative_intensity": 9, "raman_active": true, "kinetic_energy": "O 86%", "motion": "stretches V–O"}, {"frequency_cm-1": 947, "symmetry": "A1 (∥ c)", "relative_intensity": 6, "raman_active": true, "kinetic_energy": "O 74%, V 26%", "motion": "stretches V–O"}, {"frequency_cm-1": 972, "symmetry": "B2 (∥ b)", "relative_intensity": 1, "raman_active": true, "kinetic_energy": "O 81%, V 19%", "motion": "stretches V–O"}, {"frequency_cm-1": 998, "symmetry": "A1 (∥ c)", "relative_intensity": 21, "raman_active": true, "kinetic_energy": "O 75%, V 25%", "motion": "stretches V–O"}]}, "structure": {"cell": {"a": 5.671, "b": 17.862, "c": 5.724}, "sites": [["Cs", "4e", 0, 0.3656, 0], ["Mn", "2a", 0, 0, 0.467], ["V", "4e", 0, 0.1999, 0.4943], ["O", "4c", 0.25, 0.25, 0.3833], ["O", "4e", 0, 0.1117, 0.3972], ["O", "4e", 0, 0.2018, 0.7769], ["Br", "2a", 0, 0, 0.9275], ["Br", "2b", 0, 0.5, 0.4745]], "relaxed_in": "r²SCAN+U (U = 1.7 eV on Mn and 1 eV on V)", "starting_structure": "a calculated one from the Materials Project"}, "ground_state": {"method": "r²SCAN+U", "program": "dft", "energy_above_hull_meV_per_atom": 11, "magnetic_order": "antiferromagnetic"}, "notes_on_the_results": {"notes": ["The second strongest line, at 858 cm⁻¹, is 85% as strong as the strongest, so a small error could make them change places.", "The Born charges, as means over directions and each element's atoms, are 1.33 for Cs, 2.77 for Mn, 3.84 for V, −1.76 for O and −1.28 for Br. A line's dipole needn't follow from the mean Born charges, since their principal values run from 2.72 to 4.64 for V, from −5.17 to −0.61 for O and from −1.95 to −0.81 for Br.", "The stiffness against its softest strain is too small, or too uncertain, to tell whether the structure is mechanically stable."]}, "run_times": {"this_property": ["r²SCAN+U finite-difference Γ-point phonons with their ground state (26 atoms, 32 k-points, spin-polarised): 13 min on 16 vCPUs (AMD EPYC).", "r²SCAN+U single point with Berry-phase polarisation, 45 runs (26 atoms, 48 k-points, spin-polarised): 21 to 60 s each on 16 vCPUs (AMD EPYC), summing to 33 min.", "HSE06 single point (26 atoms, 12 k-points, spin-polarised): 73 s on 16 vCPUs (AMD EPYC).", "HSE06 DFPT permittivity and Born charges with their ground state (26 atoms, 12 k-points, further k-points of its own for the field's response, spin-polarised): 9.5 min on 32 vCPUs (AMD EPYC).", "Together these used 18 vCPU-hours."]}}